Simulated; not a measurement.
{"material": "amorphous SiO₂/largely crystalline HfO₂ with an oxide layer of 75% Sn and 25% Y", "family": "dipole layers between amorphous silica and largely crystalline hafnia", "design": {"dopant": "Sn", "codopant": "Y", "share": 25}, "added_cations_1e14_per_cm2": {"Sn": 5.44, "Y": 1.81}, "method": "Learned potentials made this structure. NEP89 quenched the two films, and PET-MAD relaxed them, and then, with every mass set to 25 u, melted the middle of the stack at 5000 K, held it at 3200 K for 4.5 ps, cooled it to 1400 K in 9 ps and then to 100 K, and relaxed it. r²SCAN at 500 eV (PAW, Γ point, dipole correction) then relaxed it for up to 12 steps, towards 0.12 eV/Å. Atoms tagged 0 stayed where the potentials put them, and those tagged 2 moved as one body. The undoped stacks' and crystalline oxides' values were calculated beforehand in the DFT code, with the same PAW files. A threshold shift is the vacuum step of a blank, which is the same stack with a layer of HfO₂, less this stack's.", "check_against_measurements": "This method missed its check: for six elements, differences between mean shifts were 0.32 V off, where 0.25 was allowed and predicting no change gives 0.44. That supports a large change's direction, and not its size. The other quantities are unchecked. No measured shift was compared for Sn. Measured with Y alone, in other stacks: −0.14 V for 0.1 nm of its oxide, and −0.22 V for 0.7 nm (Zheng et al., IEEE Transactions on Electron Devices, 2022).", "limits": "There is no silicon channel, gate metal or fixed charge, and the layer was put at the interface by hand. The potentials have no explicit long-range electrostatics. PET-MAD's energies favour large dipoles more than r²SCAN's do, so it probably exaggerates differences between layers. The slab's free faces can set its gap. The melt's height is fixed by an assumed volume for each oxide, which the added thickness mostly repeats.", "note": "This is one small glass. Its step scatters from glass to glass by 0.6 to 1.2 V, depending on the layer, so only the mean of many is a prediction. A state's shares are as the DFT code divides it among the atoms, and another division would give other shares.", "zero_of_the_shifts": "The blank only adds HfO₂ to HfO₂, which should shift nothing, yet its vacuum step lies 0.26 ± 0.05 V from that of the stack with no layer, for an unknown cause. So the zero of these shifts is unsure by about that much, and those from the blank were mostly more negative than the measured ones. This layer's mean shift is negative from the blank and positive from the stack with no layer, so the calculation doesn't show which way it moves a threshold.", "threshold_shift_of_all_cells_V": {"mean": -0.056, "standard_error": 0.067, "cells": 123, "mean_from_the_stack_with_no_layer": 0.187}, "r2SCAN": {"vacuum_step_hafnia_less_silica_eV": -2.121, "slab_gap_eV": 3.036, "highest_filled_state_shares": {"O": 0.94, "Si": 0.0, "Hf": 0.05, "Y": 0.0, "Sn": 0.0}, "lowest_empty_state_shares": {"O": 0.58, "Si": 0.02, "Hf": 0.03, "Y": 0.01, "Sn": 0.36}, "threshold_shift_V": 1.354, "largest_force_left_eV_per_angstrom": 0.114, "dopants": {"Sn": {"effective_coordination_number": 5.07, "oxygen_bond_angstrom": 2.034, "share_of_its_oxygens_on_Si": 0.37, "share_of_its_oxygens_on_Hf": 0.67}, "Y": {"effective_coordination_number": 6.27, "oxygen_bond_angstrom": 2.344, "share_of_its_oxygens_on_Si": 0.23, "share_of_its_oxygens_on_Hf": 0.85}}, "Si_O_Si_bridges": 41, "oxygens_on_one_Si": 15, "O_O_bonds": 0}, "structure_from_the_learned_potentials": {"cell_angstrom": [10.5, 10.5, 29.0], "elements": "O Si Si O O Si Si O O Si O O O O O O Si Si O O O O O Si O O O O O Si O O Si Si Si O O O O O Si O Si O O Si O Si O O O O O O Si Si Si O Si O Si O O O O O Si Si Si O O O O O Hf O O O O O Hf O Hf O Hf O O O O Hf O O O O O Hf O Hf Hf O Hf O O Hf Hf O O O O Hf O O Hf O O Hf Hf O Hf Hf O Hf Hf O O O Hf O O O O Hf O Hf O O Hf Hf O O O O O O O O Y O Sn Sn Y Sn Sn O O O O O Sn O O O O O O Sn O", "tags": "10001001011011011111001100001111101001110010110010011001110010110010011122221221212122121122222112222121121211221221121211111121211221122211111111111111111111111111111", "positions_angstrom": [[10.438, 3.431, 10.166], [0.858, 0.258, 6.477], [0.683, 7.931, 6.129], [0.767, 7.976, 7.759], [6.489, 4.893, 14.873], [5.648, 7.048, 6.383], [1.409, 3.101, 6.542], [7.01, 9.449, 14.618], [6.904, 7.275, 5.331], [3.085, 1.11, 11.318], [0.382, 8.407, 11.854], [8.52, 2.298, 8.004], [4.169, 0.416, 10.324], [6.152, 0.055, 11.961], [2.857, 6.079, 7.849], [2.143, 10.429, 11.908], [5.442, 8.632, 15.122], [5.78, 0.198, 10.371], [10.004, 9.474, 9.593], [2.024, 8.739, 9.959], [10.346, 3.455, 6.284], [1.143, 9.414, 5.595], [9.783, 3.351, 12.814], [9.591, 9.03, 11.101], [4.306, 6.373, 5.728], [8.108, 4.556, 6.783], [7.948, 8.412, 7.416], [8.141, 2.042, 5.531], [1.713, 6.897, 18.554], [7.544, 2.539, 9.324], [9.023, 10.314, 11.859], [3.831, 6.779, 10.429], [5.071, 5.758, 10.882], [8.178, 8.204, 5.795], [10.027, 7.851, 15.306], [1.36, 10.481, 8.0], [1.685, 6.778, 5.601], [2.24, 2.243, 10.563], [6.28, 9.447, 9.425], [2.803, 8.015, 12.7], [8.206, 0.493, 6.085], [6.148, 6.028, 7.532], [5.371, 5.687, 14.005], [6.993, 0.261, 7.18], [5.62, 7.306, 14.112], [1.919, 8.837, 11.609], [1.627, 2.932, 8.129], [8.802, 3.104, 6.608], [1.164, 7.798, 15.705], [5.395, 8.51, 7.113], [6.852, 3.969, 9.034], [8.194, 2.667, 10.803], [4.509, 4.651, 9.786], [9.749, 0.4, 6.599], [2.838, 5.842, 6.255], [1.458, 3.343, 9.691], [8.101, 6.393, 10.493], [3.816, 1.832, 12.596], [6.639, 9.308, 7.848], [1.596, 1.596, 5.909], [9.335, 3.689, 11.318], [2.412, 4.269, 5.969], [6.492, 6.394, 10.559], [6.406, 1.453, 9.574], [9.667, 7.594, 5.606], [8.064, 9.692, 5.09], [3.231, 5.645, 9.377], [0.899, 9.18, 8.85], [7.376, 5.182, 8.1], [8.441, 6.077, 8.934], [8.796, 5.232, 11.375], [1.939, 4.869, 9.925], [4.412, 6.546, 22.099], [4.082, 8.296, 23.91], [2.934, 10.046, 23.484], [6.891, 4.796, 23.863], [8.19, 4.422, 19.929], [9.335, 8.299, 23.907], [6.934, 10.05, 21.904], [7.176, 9.665, 18.728], [0.27, 1.297, 22.377], [2.734, 1.356, 19.594], [5.527, 4.796, 22.385], [9.75, 8.957, 14.19], [2.937, 3.046, 23.481], [1.639, 4.802, 23.86], [0.288, 3.074, 18.182], [6.94, 6.54, 21.902], [7.045, 3.873, 17.477], [8.699, 10.254, 19.89], [4.41, 3.046, 22.091], [4.408, 10.049, 22.099], [9.661, 6.55, 22.094], [1.637, 1.297, 23.85], [9.334, 4.802, 23.91], [1.688, 10.297, 19.69], [9.409, 0.13, 18.06], [8.19, 6.547, 23.487], [5.525, 1.299, 22.388], [9.332, 1.292, 23.905], [8.188, 3.048, 23.492], [9.03, 8.189, 16.56], [1.684, 3.05, 21.897], [9.694, 3.028, 19.857], [4.55, 1.066, 17.033], [6.94, 3.047, 21.906], [4.707, 10.184, 14.957], [9.66, 3.051, 22.102], [0.036, 1.056, 20.293], [7.961, 9.965, 16.76], [9.654, 10.047, 22.089], [6.893, 8.296, 23.856], [2.65, 8.297, 17.384], [1.684, 10.044, 21.896], [1.689, 6.546, 21.897], [6.588, 3.205, 19.391], [8.92, 6.389, 19.791], [4.079, 1.301, 23.909], [3.748, 2.981, 19.994], [2.936, 6.546, 23.485], [2.746, 4.726, 19.588], [7.046, 2.977, 15.655], [3.388, 6.747, 19.989], [3.748, 8.011, 15.593], [0.12, 4.885, 20.278], [1.359, 5.48, 13.647], [0.275, 4.801, 22.382], [1.496, 9.968, 17.707], [1.641, 8.299, 23.854], [4.71, 2.726, 18.208], [9.646, 8.386, 20.173], [8.188, 10.046, 23.486], [6.89, 1.301, 23.864], [8.438, 10.456, 13.722], [9.74, 5.816, 18.042], [4.081, 4.792, 23.904], [0.274, 8.3, 22.379], [5.522, 8.298, 22.385], [4.198, 7.011, 18.162], [5.432, 1.72, 20.337], [5.307, 4.546, 20.268], [8.107, 1.796, 19.727], [9.134, 0.686, 15.521], [5.169, 7.961, 20.354], [6.602, 1.137, 16.697], [5.192, 5.285, 12.435], [8.018, 5.9, 16.649], [7.14, 1.716, 13.952], [2.96, 3.494, 15.473], [2.493, 6.922, 14.333], [0.464, 1.367, 16.673], [1.134, 5.005, 18.292], [5.31, 1.024, 13.564], [2.713, 1.718, 16.524], [1.072, 2.928, 14.988], [6.275, 8.319, 16.548], [2.157, 4.919, 16.596], [8.513, 7.84, 11.011], [10.35, 4.433, 14.362], [8.881, 3.804, 15.593], [7.349, 6.841, 18.662], [4.819, 2.529, 15.219], [2.69, 8.635, 19.844], [9.547, 6.301, 14.98], [3.873, 5.322, 14.63], [5.777, 8.229, 18.519], [4.288, 9.707, 17.795]]}, "structure_after_r2SCAN": {"cell_angstrom": [10.5, 10.5, 29.0], "elements": "O Si Si O O Si Si O O Si O O O O O O Si Si O O O O O Si O O O O O Si O O Si Si Si O O O O O Si O Si O O Si O Si O O O O O O Si Si Si O Si O Si O O O O O Si Si Si O O O O O Hf O O O O O Hf O Hf O Hf O O O O Hf O O O O O Hf O Hf Hf O Hf O O Hf Hf O O O O Hf O O Hf O O Hf Hf O Hf Hf O Hf Hf O O O Hf O O O O Hf O Hf O O Hf Hf O O O O O O O O Y O Sn Sn Y Sn Sn O O O O O Sn O O O O O O Sn O", "tags": "10001001011011011111001100001111101001110010110010011001110010110010011122221221212122121122222112222121121211221221121211111121211221122211111111111111111111111111111", "positions_angstrom": [[10.329, 3.527, 10.071], [0.858, 0.258, 6.477], [0.683, 7.931, 6.129], [0.767, 7.976, 7.759], [6.222, 4.967, 14.81], [5.648, 7.048, 6.383], [1.409, 3.101, 6.542], [6.652, 9.542, 14.471], [6.904, 7.275, 5.331], [2.995, 1.147, 11.247], [0.33, 8.518, 11.872], [8.52, 2.298, 8.004], [4.098, 0.454, 10.272], [6.067, 0.104, 11.931], [2.857, 6.079, 7.849], [2.145, 10.449, 11.93], [5.115, 8.686, 14.972], [5.71, 0.226, 10.321], [9.986, 9.448, 9.56], [2.01, 8.76, 9.962], [10.346, 3.455, 6.284], [1.143, 9.414, 5.595], [9.693, 3.285, 12.726], [9.533, 9.057, 11.066], [4.306, 6.373, 5.728], [8.108, 4.556, 6.783], [7.948, 8.412, 7.416], [8.141, 2.042, 5.531], [1.332, 6.956, 18.325], [7.502, 2.518, 9.284], [8.881, 10.368, 11.698], [3.797, 6.78, 10.381], [5.031, 5.764, 10.82], [8.178, 8.204, 5.795], [9.692, 7.877, 15.095], [1.36, 10.481, 8.0], [1.685, 6.778, 5.601], [2.044, 2.211, 10.537], [6.253, 9.462, 9.422], [2.736, 7.979, 12.623], [8.206, 0.493, 6.085], [6.148, 6.028, 7.532], [5.123, 5.732, 13.903], [6.993, 0.261, 7.18], [5.338, 7.35, 13.991], [1.875, 8.876, 11.591], [1.627, 2.932, 8.129], [8.802, 3.104, 6.608], [0.834, 7.873, 15.479], [5.395, 8.51, 7.113], [6.852, 3.969, 9.034], [8.142, 2.599, 10.765], [4.484, 4.643, 9.735], [9.749, 0.4, 6.599], [2.838, 5.842, 6.255], [1.365, 3.369, 9.66], [8.058, 6.393, 10.493], [3.717, 1.956, 12.468], [6.639, 9.308, 7.848], [1.596, 1.596, 5.909], [9.24, 3.669, 11.25], [2.412, 4.269, 5.969], [6.45, 6.423, 10.547], [6.321, 1.474, 9.512], [9.667, 7.594, 5.606], [8.064, 9.692, 5.09], [3.196, 5.627, 9.36], [0.899, 9.18, 8.85], [7.376, 5.182, 8.1], [8.431, 6.074, 8.947], [8.676, 5.199, 11.391], [1.909, 4.865, 9.936], [3.936, 6.625, 21.888], [3.606, 8.374, 23.699], [2.457, 10.125, 23.273], [6.414, 4.875, 23.653], [7.784, 4.511, 19.787], [8.859, 8.378, 23.696], [6.457, 10.128, 21.694], [6.824, 9.707, 18.534], [-0.207, 1.375, 22.167], [2.29, 1.411, 19.393], [5.05, 4.874, 22.175], [9.311, 8.914, 13.946], [2.46, 3.124, 23.271], [1.162, 4.88, 23.649], [-0.076, 3.142, 17.979], [6.463, 6.619, 21.692], [6.735, 3.946, 17.349], [8.302, 10.348, 19.685], [3.933, 3.125, 21.88], [3.932, 10.128, 21.889], [9.184, 6.628, 21.884], [1.161, 1.375, 23.639], [8.858, 4.88, 23.7], [1.227, 10.352, 19.466], [9.068, 0.203, 17.883], [7.713, 6.625, 23.276], [5.048, 1.377, 22.178], [8.856, 1.371, 23.695], [7.712, 3.126, 23.282], [8.723, 8.237, 16.366], [1.208, 3.129, 21.687], [9.287, 3.11, 19.634], [4.243, 1.113, 16.878], [6.463, 3.125, 21.695], [4.368, 10.244, 14.826], [9.184, 3.129, 21.891], [-0.39, 1.161, 20.096], [7.639, 9.999, 16.555], [9.178, 10.125, 21.878], [6.417, 8.375, 23.645], [2.289, 8.38, 17.2], [1.208, 10.122, 21.686], [1.212, 6.624, 21.687], [6.184, 3.302, 19.234], [8.55, 6.458, 19.601], [3.602, 1.379, 23.699], [3.321, 3.035, 19.765], [2.46, 6.624, 23.274], [2.33, 4.794, 19.379], [6.778, 3.035, 15.544], [2.977, 6.807, 19.776], [3.446, 8.064, 15.454], [-0.291, 4.954, 20.075], [1.078, 5.535, 13.495], [-0.201, 4.879, 22.172], [1.149, 10.054, 17.472], [1.165, 8.377, 23.644], [4.334, 2.826, 18.013], [9.306, 8.473, 19.995], [7.711, 10.124, 23.275], [6.414, 1.379, 23.654], [8.097, 10.497, 13.486], [9.366, 5.862, 17.854], [3.604, 4.871, 23.694], [-0.203, 8.378, 22.168], [5.046, 8.376, 22.175], [3.829, 7.073, 17.975], [4.988, 1.789, 20.128], [4.86, 4.628, 20.075], [7.694, 1.878, 19.524], [8.849, 0.66, 15.305], [4.739, 8.042, 20.154], [6.298, 1.191, 16.552], [5.085, 5.258, 12.36], [7.658, 5.978, 16.466], [6.903, 1.817, 13.83], [2.699, 3.548, 15.344], [2.227, 6.931, 14.212], [0.143, 1.427, 16.449], [0.752, 5.066, 18.069], [5.099, 1.078, 13.5], [2.425, 1.762, 16.347], [0.819, 2.998, 14.867], [5.96, 8.381, 16.388], [1.85, 4.995, 16.408], [8.506, 7.821, 11.022], [10.088, 4.476, 14.233], [8.612, 3.835, 15.456], [6.989, 6.916, 18.48], [4.56, 2.584, 15.1], [2.266, 8.712, 19.588], [9.239, 6.312, 14.82], [3.613, 5.348, 14.478], [5.412, 8.285, 18.339], [3.956, 9.764, 17.626]]}, "run_times": ["melt and quench of 2 cells with the learned potential PET-MAD, 64 runs (167 atoms): 2,192 to 5,399 s each on 4 vCPUs (AMD EPYC, Intel Xeon).", "r²SCAN relaxation, 127 runs (167 atoms): 117 to 1,279 s each on 16 vCPUs (AMD EPYC, Intel Xeon).", "HSE06 single point, 4 runs (167 atoms): 496 to 995 s each on 16 vCPUs (AMD EPYC, Intel Xeon)."]}